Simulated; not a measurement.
{"formula": "Ba2YInTe5", "space_group": "Cmc2_1", "property": "the gap in a hybrid whose exact exchange follows the crystal's screening at every distance", "method": {"name": "a range-separated dielectric-dependent hybrid, starting from the crystal as relaxed in r²SCAN+rVV10", "program": "dft", "run_in": "DD-RSH-CAM with spin–orbit coupling", "in_general": "DD-RSH-CAM (Chen et al., 2018, Phys. Rev. Materials 2, 073803) has full exact exchange at short range, and at long range a share 1/ε∞, by r²SCAN. Elements beyond Ni bring spin–orbit coupling, except beside some lanthanides. Zero-point motion is omitted. On 37 semiconductors without O or Cu, at measured cells, its mean error was 0.16 eV, and plain HSE06's 0.22. Many oxides' gaps are 0.5 to 1 eV too wide. The DFT code gives the permittivity, the screening and the levels. Our own scripts fit the range, and find the band edges, taking levels between the k-mesh's points from a like hybrid of shorter range."}, "structure": {"cell": {"a": 4.545, "b": 20.228, "c": 14.189}, "sites": [["Ba", "4a", 0, 0.1191, 0], ["Ba", "4a", 0, 0.1304, 0.3663], ["Y", "4a", 0, 0.2088, 0.6642], ["In", "4a", 0, 0.444, 0.249], ["Te", "4a", 0, 0.049, 0.6316], ["Te", "4a", 0, 0.2922, 0.0207], ["Te", "4a", 0, 0.3097, 0.3174], ["Te", "4a", 0, 0.3563, 0.681], ["Te", "4a", 0, 0.4956, 0.921]], "relaxed_in": "r²SCAN+rVV10", "starting_structure": "a measured one from the Crystallography Open Database"}, "values": {"band_gap_by_DD-RSH-CAM_in_eV": 1.41, "excess_of_the_least_direct_gap_over_the_band_gap_by_DD-RSH-CAM_in_eV": 0, "electronic_permittivity_by_r²SCAN": 7.56, "inverse_range_of_the_screening_in_Å⁻¹": 1.16}, "notes_on_the_results": {"notes": ["The DFT code calculated the crystal as relaxed in r²SCAN+rVV10, with no atom moved, and made its orbitals self-consistent in the dielectric-dependent hybrid DD-RSH-CAM. Here its share of exact exchange falls from 100% at short range to 13.2% at long range, and the rest is PBE's. The share is half way down when two electrons are 0.41 Å apart.", "The share at long range is the inverse of the electronic permittivity, which by perturbation theory in r²SCAN is 7.56, the mean of the principal values 7.04, 7.69 and 7.95.", "The inverse range, μ = 1.16 Å⁻¹, is fitted to the screening, as calculated at 1472 wavevectors in the random-phase approximation on r²SCAN's bands.", "Band gap in DD-RSH-CAM, with spin–orbit coupling: 1.41 eV, direct, at Γ. Without the coupling the band gap is 1.66 eV. The change that the coupling makes was found on a coarser k-mesh."]}, "run_times": {"this_calculation": ["r²SCAN DFPT permittivity and Born charges with their ground state (18 atoms, 40 k-points, 360-point k-mesh for the density and further k-points of its own for the field's response): 3.8 min on 16 vCPUs (AMD EPYC).", "RPA@r²SCAN dielectric matrix at one q-point with its ground state (18 atoms, 3 k-points, 2,721 empty bands, 100 eV screening cutoff): 5.5 min on 16 vCPUs (AMD EPYC).", "DD-RSH-CAM single point, 2 runs (18 atoms): 98 s (10 k-points) and 2.8 min (24 k-points) on 32 vCPUs.", "DD-RSH-CAM's screened stand-in single point with band energies, 2 runs (18 atoms, bands at 2 k-points): 81 s (10 k-points) and 4.8 min (24 k-points) on 32 vCPUs.", "r²SCAN+SOC single point with band energies (18 atoms, 10 k-points, with a search for the band edges over many further k-points): 36 s on 16 vCPUs (AMD EPYC).", "DD-RSH-CAM+SOC single point (18 atoms, 10 k-points): 14 min on 32 vCPUs (Intel Xeon).", "Together these used 16 vCPU-hours."]}}